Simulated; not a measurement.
{"formula": "ScRhPtAu", "space_group": "Pmmm", "property": "Mössbauer parameters", "of": {"nucleus": "197Au"}, "method": {"name": "r²SCAN", "program": "dft", "known_error": "Those of linear gold(I) were 11 to 38% too small, and those of square-planar gold(III) up to 1.9 mm/s off, most of all where the measured one is near zero."}, "notes": ["Spin–orbit coupling is left out, which can move the gradients at and beside Pt and Au. In our tests it moved some heavy elements' by next to nothing, and Bi's in Bi₂Se₃ by over half.", "The line was fitted to shifts from −1.47 to +2.45 mm/s, so one outside that range may be further off."], "values": {"sites": {"Au": {"isomer_shift_mm_per_s": null, "quadrupole_splitting_mm_per_s": -1.06, "Vzz_1e21_V_per_m2": -10.0, "asymmetry": 0.07, "Vzz_axis": "along a"}}}, "structure": {"cell": {"a": 3.891, "b": 4.034, "c": 4.069}, "sites": [["Sc", "1a", 0, 0, 0], ["Rh", "1f", 0.5, 0.5, 0], ["Pt", "1d", 0.5, 0, 0.5], ["Au", "1g", 0, 0.5, 0.5]], "relaxed_in": "r²SCAN", "starting_structure": "a calculated one from the Alexandria database"}, "ground_state": {"method": "r²SCAN", "program": "dft", "energy_above_hull_meV_per_atom": 12, "magnetic_order": "none"}, "notes_on_the_results": {"notes": ["The parameters are for atoms at rest. Velocities are for the γ ray of 77.3 keV. The splitting has the sign of eQVzz, for the ground level's tabulated quadrupole moment Q of +547 mb (Stone, IAEA, INDC(NDS)-0833, 2021).", "At Au the isomer shift comes out as +2.91 mm/s.", "By Löwdin's projections in the DFT code, Au's d orbitals hold 9.58 electrons, and dxy + dx²−y² − (dxz + dyz)/2 − dz² is 0.00, with z along the axis of Vzz. These counts move charge from anions to cations, so they compare only between sites with like neighbours, and to about 0.03 electron. A positive imbalance makes Vzz more positive, but uneven p orbitals, which aren't counted, often outweigh it.", "The isomer shift is against a source in Pt, from the density at the nucleus by a straight line that is fitted to the measured shifts of 12 sites. It misses those by nearly a fifth of their range, so the shift isn't given as a value."]}, "run_times": {"this_property": ["r²SCAN single point with electric field gradients (4 atoms, 15,960 k-points): 1.8 min on 4 vCPUs (Intel Xeon).", "r²SCAN single point with electric field gradients on a coarser k-mesh as a check (4 atoms, 5,880 k-points): 48 s on 4 vCPUs (Intel Xeon).", "r²SCAN single point (4 atoms, 3,380 k-points): 40 s on 4 vCPUs (AMD EPYC).", "Together these used 13 vCPU-minutes."]}}